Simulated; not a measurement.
{"formula": "GaAl7N8", "space_group": "Cm", "property": "a dopant's or impurity's charge states, levels and formation energy", "of": {"defect": "Ta on Ga's site"}, "series": ["Guests on Ga's site in GaAl7N8 (Cm)", "Ta on Ga's site in different crystals"], "results": {"r²SCAN": {"method": {"name": "r²SCAN supercell at one k-point, searched from several starting structures in PBEsol, corrected for its size, and set against HSE06's band edges, with the energies of the states that are stable or nearly so from a larger supercell of 128 atoms", "program": "VASP 6.6.1 for the supercells and the alignment of the band edges, and our DFT code for the host's permittivities, gap in HSE06 and competing phases, with our own scripts for the search, the relaxations and the size correction", "known_error": "As it's run here, against 33 measured levels of 4d and 5d metals on a site (21 in Si or Ge), this method was 0.18 eV off on average, or 14% of the gap (35% at worst), and mostly too high, where guessing mid-gap is 26% off. Any that it didn't find in the gap (5) count as at its edge. That passed our mark. The tests of the method as it's run here weren't blind: the calculation, and our rules for which values count, were refined after results on those cases had been seen, though nothing was fitted to them. Formation energies were checked only for 8 interstitial 3d metals in Si, and were 0.43 eV (16%) from measured ones on average, and mostly too low.", "formation_energies": "They are VASP's, all lowered by 0.07 eV, which is our DFT code's difference from it on single points at a charge of +2, each with its own elements. That is because VASP's PAW files here are lighter."}, "values": {"host_band_gap_in_HSE06_eV": 5.23, "stable_charges": [2, 1, 0, -1], "transition_levels": [{"charges": "+2/+1", "above_valence_band_eV": 3.4, "below_conduction_band_eV": 1.83}, {"charges": "+1/0", "above_valence_band_eV": 4.08, "below_conduction_band_eV": 1.15}, {"charges": "0/-1", "above_valence_band_eV": 5.09, "below_conduction_band_eV": 0.14}], "formation_energy_with_fermi_level_at_valence_band_top_eV": {"+2": -3.36, "+1": 0.04, "0": 4.12, "-1": 9.21, "-2": 14.76, "-3": 20.61}, "formation_energy_with_fermi_level_in_mid_gap_eV": 1.87, "growth_for_these_energies": {"favours_the_defect": "most", "chemical_potentials_from_elements_at_0_K_eV": {"Ta": -1.4, "Ga": 0.0}, "in_equilibrium_with": ["solid GaN from the Materials Project", "solid TaN from the Materials Project"]}, "unpaired_electrons": {"+2": 0, "+1": 1, "0": 2, "-1": 3}, "capture_of_a_carrier": {"charge_before": 1, "captures": "hole", "zero_phonon_line_eV": 3.4, "relaxation_energy_eV": 0.77, "mean_phonon_energy_meV": 86, "huang_rhys_factor": 9.0, "classical_barrier_to_nonradiative_capture_eV": 2.23, "emission_peak_if_radiative_eV": 2.63, "emission_width_at_300_K_eV": 0.63}}, "bader_charges": {"method": "Bader's partition of r²SCAN's density in our DFT code, on VASP's structures and spins, in units of e. They are usually much smaller than formal charges.", "by_the_cell's_charge": {"+2": {"guest": 2.55, "atom_that_it_replaces": 1.65, "nearest_neighbours": [{"element": "N", "count": 4, "mean_charge": -2.14, "in_the_perfect_crystal": -2.29}]}, "+1": {"guest": 2.2, "atom_that_it_replaces": 1.65, "nearest_neighbours": [{"element": "N", "count": 4, "mean_charge": -2.24, "in_the_perfect_crystal": -2.29}]}, "0": {"guest": 1.81, "atom_that_it_replaces": 1.65, "nearest_neighbours": [{"element": "N", "count": 4, "mean_charge": -2.32, "in_the_perfect_crystal": -2.29}]}, "−1": {"guest": 1.36, "atom_that_it_replaces": 1.65, "nearest_neighbours": [{"element": "N", "count": 4, "mean_charge": -2.37, "in_the_perfect_crystal": -2.29}]}}}, "second_code": {"method": "Our DFT code repeated the stable states in r²SCAN as single points on VASP's structures and spins, with its own PAW files and its own energies of the elements. It then searched each for a lower electronic state, with the spin free and the atoms held. The structures, the band edges, any change in a larger supercell and any hydrogen-like estimate are taken from the first calculation, so those aren't checked.", "levels_above_valence_band": {"(+2/+1)": {"VASP_eV": 3.4, "dft_eV": 3.42, "difference_as_percent_of_the_gap": 0.5}, "(+1/0)": {"VASP_eV": 4.08, "dft_eV": 4.09, "difference_as_percent_of_the_gap": 0.3}, "(0/−1)": {"VASP_eV": 5.09, "dft_eV": 5.11, "difference_as_percent_of_the_gap": 0.3}}, "formation_energy_from_the_elements_in_mid_gap": {"VASP_eV": 0.54, "dft_eV": 0.47, "difference_as_percent": -12.6}, "search_by_charge": {"+2": "It found no state more than 0.05 eV lower.", "+1": "It found no state more than 0.05 eV lower.", "0": "It found no state more than 0.05 eV lower.", "−1": "It found no state more than 0.05 eV lower."}}, "g0w0": {"method": "Our DFT code ran G₀W₀ from r²SCAN, without spin–orbit coupling, on the host's own cell, with a k-mesh of 3×3×3, and on the defect's closed shells, with the supercell's 64 sites and one k-point. A closed shell's quasiparticle gives the level with the atoms held, and our own code corrects that for the cell's size, taking its charge as a point. VASP's energy of the relaxation that follows is added where an electron leaves, and subtracted where one arrives. A level that takes several electrons at once is the mean of its steps. These levels weren't converged in the cell's size or checked against measurements, and a d or f level can depend strongly on the functional from which G₀W₀ starts.", "host's_gap_eV": 5.96, "levels": {"(+2/+1)": {"r²SCAN's_level_as_percent_of_HSE06's_gap": 65, "G₀W₀'s_level_above_its_valence_band_eV": 3.59, "as_percent_of_its_gap": 60, "steps": [{"from_charge": 2, "to_charge": 1, "G₀W₀'s_level_with_the_atoms_held_eV": 4.24, "r²SCAN's_relaxation_energy_eV": 0.68, "change_in_a_larger_supercell_eV": 0.03}]}}}}, "HSE06": {"method": {"name": "HSE06 supercell at one k-point, with the atoms relaxed from where r²SCAN left them after a search in PBEsol, and corrected for its size, with r²SCAN's changes of energy in a larger supercell of 128 atoms", "program": "Our DFT code, after the semilocal runs in VASP 6.6.1, with our own scripts for the search, the relaxations and the size correction", "known_error": "As it's run here, against 33 measured levels of 4d and 5d metals on a site (21 in Si or Ge), this method was 0.12 eV off on average, or 10% of the gap (32% at worst), and mostly too high, where guessing mid-gap is 26% off. Any that it didn't find in the gap (6) count as at its edge. That passed our mark. The tests of the method as it's run here weren't blind: the calculation, and our rules for which values count, were refined after results on those cases had been seen, though nothing was fitted to them."}, "values": {"host_band_gap_eV": 5.23, "stable_charges": [2, 1, 0, -1], "transition_levels": [{"charges": "+2/+1", "above_valence_band_eV": 3.29, "below_conduction_band_eV": 1.94}, {"charges": "+1/0", "above_valence_band_eV": 3.99, "below_conduction_band_eV": 1.24}, {"charges": "0/-1", "above_valence_band_eV": 5.1, "below_conduction_band_eV": 0.13}], "capture_of_a_carrier": {"charge_before": 1, "captures": "hole", "zero_phonon_line_eV": 3.29, "relaxation_energy_eV": 0.79, "mean_phonon_energy_meV": 87, "huang_rhys_factor": 9.1, "classical_barrier_to_nonradiative_capture_eV": 1.98, "emission_peak_if_radiative_eV": 2.5, "emission_width_at_300_K_eV": 0.64}}}, "DD-RSH-CAM": {"method": {"name": "DD-RSH-CAM supercell at one k-point, with the atoms relaxed from where r²SCAN left them after a search in PBEsol, and corrected for its size, with r²SCAN's changes of energy in a larger supercell of 128 atoms", "program": "Our DFT code, after the semilocal runs in VASP 6.6.1, with our own scripts for the search, the relaxations and the size correction", "known_error": "As it's run here, against 31 measured levels of 4d and 5d metals on a site (21 in Si or Ge), this method was 0.17 eV off on average, or 13% of the gap (32% at worst), and mostly too high, where guessing mid-gap is 25% off. Any that it didn't find in the gap (6) count as at its edge. That passed our mark. It gave no value for 2 more. The tests of the method as it's run here weren't blind: the calculation, and our rules for which values count, were refined after results on those cases had been seen, though nothing was fitted to them."}, "values": {"host_band_gap_eV": 5.99, "stable_charges": [2, 1, 0, -1], "transition_levels": [{"charges": "+2/+1", "above_valence_band_eV": 3.81, "below_conduction_band_eV": 2.17}, {"charges": "+1/0", "above_valence_band_eV": 4.53, "below_conduction_band_eV": 1.45}, {"charges": "0/-1", "above_valence_band_eV": 5.71, "below_conduction_band_eV": 0.28}], "capture_of_a_carrier": {"charge_before": 1, "captures": "hole", "zero_phonon_line_eV": 3.81, "relaxation_energy_eV": 0.82, "mean_phonon_energy_meV": 88, "huang_rhys_factor": 9.3, "classical_barrier_to_nonradiative_capture_eV": 2.76, "emission_peak_if_radiative_eV": 3.0, "emission_width_at_300_K_eV": 0.65}}}}, "agreement": "The functionals r²SCAN, HSE06 and DD-RSH-CAM agree that this defect can turn positive (a donor level) or negative (an acceptor level), and that it is stable at a charge of +2, +1, 0 and −1. A level counts here however deep it is, and needn't dope the crystal. Of the levels that can be compared, (0/−1) differs most: r²SCAN, HSE06 and DD-RSH-CAM put it 97%, 98% and 95% of the way up their gaps, and differ by 3% of the gap. These results aren't independent: the hybrids start from r²SCAN's structures and spins, or from each other's, and try no other charge, and r²SCAN takes HSE06's band edges.", "formation_energy_from_the_elements_in_mid_gap": {"about": "The guest comes from its element at 0 K, and any atom that it replaces returns to its own, so no compound limits their chemical potentials. The Fermi level is in the middle of HSE06's gap, and each method has its own lowest charge there. The elements have r²SCAN's structures and magnetic orders in each method, but for weak moments and moves worth under 0.05 eV, and any change that r²SCAN found in a larger supercell is added in each. Unless it's noted otherwise, the r²SCAN and rev-vdW-DF2 values are VASP's, shifted by our DFT code's difference from it on single points in r²SCAN. The HSE06 value comes from the same code and supercells as its levels, with no dispersion forces. The rev-vdW-DF2 value comes from single points in VASP on r²SCAN's structures and spins, at each charge within 0.5 eV of the lowest in r²SCAN. HSE06's and rev-vdW-DF2's formation energies haven't been checked against measurements. HSE06's value rests on elemental Ta, and a hybrid is poorly suited to a metal with partly filled d bands.", "r²SCAN": {"program": "VASP, shifted towards our DFT code", "charge": 2, "energy_eV": 0.47}, "HSE06": {"program": "our DFT code", "charge": 2, "energy_eV": 0.62, "by_charge_with_fermi_level_at_valence_band_top_eV": {"+2": -4.61, "+1": -1.32, "0": 2.67, "−1": 7.77}}, "rev-vdW-DF2": {"program": "VASP, shifted towards our DFT code", "charge": 2, "energy_eV": 0.69}, "agreement": {"on_the_sign": "they agree", "spread_eV": 0.22, "spread_as_percent_of_the_mean_size": 37}}, "explaining_quantities": {"about": "These are for the first supercell, and the charges that came out stable, except those whose energy is only an estimate. Each functional relaxes from the last one's structure, and stops once it's predicted to gain under 8 meV more (16 in r²SCAN, after its first step), so distances may be a few hundredths of an Å off its own minimum, or still the last one's. One k-point can split bonds that should be equal, by as much as 6% for a soft centre in a narrow gap, and so a splitting of that size doesn't show a real distortion. A guest's move off its site may be false too. Orbitals are Kohn–Sham ones at the supercell's one k-point, which misses the band edges, and count from that functional's own valence-band top with no correction for the cell's charge, so they aren't transition levels. The nearest atoms needn't all be bonded.", "host_band_edges_on_r²SCAN's_structure_with_the_mean_potentials_aligned": {"r²SCAN": {"valence_band_top_eV": 0.0, "conduction_band_bottom_eV": 4.48}, "HSE06": {"valence_band_top_eV": -0.63, "conduction_band_bottom_eV": 4.59}}, "host_static_permittivity_in_r²SCAN_principal_values": [8.0, 8.0, 9.3], "r²SCAN": {"moments_and_shares": "within VASP's atomic spheres", "nearest_atoms_of_the_replaced_atom_Å": {"N": [1.94, 1.94, 1.94, 1.95]}, "by_charge": {"+2": {"nearest_atoms_Å": {"N": [1.95, 1.95, 1.96, 1.97]}, "guest_off_its_site_Å": 0.05, "largest_move_of_a_host_atom_Å": 0.08, "the_cell's_moment_μB": 0, "highest_filled_orbital": {"eV": -0.32, "percent_on_the_guest": 0}, "lowest_empty_orbital": {"eV": 3.55, "percent_on_the_guest": 78}}, "+1": {"nearest_atoms_Å": {"N": [1.97, 1.97, 2.03, 2.08]}, "guest_off_its_site_Å": 0.17, "largest_move_of_a_host_atom_Å": 0.11, "the_cell's_moment_μB": 1, "moment_on_the_guest_μB": 0.63, "highest_filled_orbital": {"eV": 3.17, "percent_on_the_guest": 77}, "lowest_empty_orbital": {"eV": 3.88, "percent_on_the_guest": 78}}, "0": {"nearest_atoms_Å": {"N": [2.04, 2.04, 2.05, 2.21]}, "guest_off_its_site_Å": 0.31, "largest_move_of_a_host_atom_Å": 0.19, "the_cell's_moment_μB": 2, "moment_on_the_guest_μB": 1.18, "highest_filled_orbital": {"eV": 3.4, "percent_on_the_guest": 78}, "lowest_empty_orbital": {"eV": 4.83, "percent_on_the_guest": 61}}, "-1": {"nearest_atoms_Å": {"N": [1.95, 2.15, 2.18, 2.18]}, "guest_off_its_site_Å": 0.3, "largest_move_of_a_host_atom_Å": 0.32, "the_cell's_moment_μB": 3, "moment_on_the_guest_μB": 1.24, "highest_filled_orbital": {"eV": 3.33, "percent_on_the_guest": 66}, "lowest_empty_orbital": {"eV": 4.52, "percent_on_the_guest": 71}}}}, "HSE06": {"moments_and_shares": "Hirshfeld's and Voronoi's, in our DFT code", "nearest_atoms_of_the_replaced_atom_Å": {"N": [1.93, 1.93, 1.94, 1.95]}, "by_charge": {"+2": {"nearest_atoms_Å": {"N": [1.93, 1.93, 1.93, 1.95]}, "guest_off_its_site_Å": 0.05, "largest_move_of_a_host_atom_Å": 0.07, "the_cell's_moment_μB": 0, "highest_filled_orbital": {"eV": -0.33, "percent_on_the_guest": 0}, "lowest_empty_orbital": {"eV": 4.62, "percent_on_the_guest": 51}}, "+1": {"nearest_atoms_Å": {"N": [1.96, 1.97, 2.03, 2.07]}, "guest_off_its_site_Å": 0.17, "largest_move_of_a_host_atom_Å": 0.11, "the_cell's_moment_μB": 1, "moment_on_the_guest_μB": 0.66, "highest_filled_orbital": {"eV": 3.26, "percent_on_the_guest": 55}, "lowest_empty_orbital": {"eV": 4.89, "percent_on_the_guest": 50}}, "0": {"nearest_atoms_Å": {"N": [2.04, 2.04, 2.04, 2.22]}, "guest_off_its_site_Å": 0.3, "largest_move_of_a_host_atom_Å": 0.18, "the_cell's_moment_μB": 2, "moment_on_the_guest_μB": 1.27, "highest_filled_orbital": {"eV": 3.57, "percent_on_the_guest": 55}, "lowest_empty_orbital": {"eV": 5.66, "percent_on_the_guest": 32}}, "-1": {"nearest_atoms_Å": {"N": [1.94, 2.16, 2.17, 2.17]}, "guest_off_its_site_Å": 0.3, "largest_move_of_a_host_atom_Å": 0.32, "the_cell's_moment_μB": 3, "moment_on_the_guest_μB": 1.55, "highest_filled_orbital": {"eV": 3.67, "percent_on_the_guest": 32}, "lowest_empty_orbital": {"eV": 5.56, "percent_on_the_guest": 42}}}}, "DD-RSH-CAM": {"moments_and_shares": "Hirshfeld's and Voronoi's, in our DFT code", "nearest_atoms_of_the_replaced_atom_Å": {"N": [1.93, 1.93, 1.94, 1.95]}, "by_charge": {"+2": {"nearest_atoms_Å": {"N": [1.93, 1.93, 1.93, 1.94]}, "guest_off_its_site_Å": 0.05, "largest_move_of_a_host_atom_Å": 0.08, "the_cell's_moment_μB": 0, "highest_filled_orbital": {"eV": -0.35, "percent_on_the_guest": 0}, "lowest_empty_orbital": {"eV": 5.64, "percent_on_the_guest": 50}}, "+1": {"nearest_atoms_Å": {"N": [1.96, 1.96, 2.03, 2.07]}, "guest_off_its_site_Å": 0.16, "largest_move_of_a_host_atom_Å": 0.1, "the_cell's_moment_μB": 1, "moment_on_the_guest_μB": 0.68, "highest_filled_orbital": {"eV": 3.29, "percent_on_the_guest": 56}, "lowest_empty_orbital": {"eV": 5.91, "percent_on_the_guest": 49}}, "0": {"nearest_atoms_Å": {"N": [2.04, 2.04, 2.04, 2.22]}, "guest_off_its_site_Å": 0.28, "largest_move_of_a_host_atom_Å": 0.18, "the_cell's_moment_μB": 2, "moment_on_the_guest_μB": 1.31, "highest_filled_orbital": {"eV": 3.64, "percent_on_the_guest": 56}, "lowest_empty_orbital": {"eV": 6.64, "percent_on_the_guest": 30}}, "-1": {"nearest_atoms_Å": {"N": [1.94, 2.18, 2.18, 2.18]}, "guest_off_its_site_Å": 0.3, "largest_move_of_a_host_atom_Å": 0.31, "the_cell's_moment_μB": 3, "moment_on_the_guest_μB": 1.6, "highest_filled_orbital": {"eV": 3.85, "percent_on_the_guest": 32}, "lowest_empty_orbital": {"eV": 6.51, "percent_on_the_guest": 39}}}}}, "structure": {"host": {"relaxed_in": "r²SCAN", "relaxed_by": "our DFT code", "cell": {"a": 10.019, "b": 6.231, "c": 7.364, "beta": 132.87}, "sites": [["Ga", "2a", 0, 0, 0], ["Al", "2a", 0.0854, 0, 0.6667], ["Al", "2a", 0.5012, 0, 0.0005], ["Al", "2a", 0.5827, 0, 0.666], ["Al", "4b", 0.2511, 0.2502, 0.5008], ["Al", "4b", 0.3348, 0.2494, 0.1681], ["N", "2a", 0.3109, 0, 0.0007], ["N", "2a", 0.3929, 0, 0.6667], ["N", "2a", 0.8052, 0, 1], ["N", "2a", 0.8928, 0, 0.6602], ["N", "4b", 0.0613, 0.2506, 0.5008], ["N", "4b", 0.1471, 0.2548, 0.1709]], "starting_structure": "an ordered model of a disordered alloy, made by putting other elements into a structure from the Materials Project or the Crystallography Open Database and relaxing it with the learned potential PET-OMat"}, "defect_in_r²SCAN": {"supercell_vectors_Å": [[-5.009, -6.231, -5.396], [5.009, -6.231, 5.396], [-5.01, -6.231, 5.398]], "the_16_nearest_atoms_from_the_guest_by_charge_Å": {"+2": [["N", 0.57, 1.62, 0.94], ["N", 0.57, -1.62, 0.94], ["N", 0.58, 0.0, -1.87], ["N", -1.97, 0.0, 0.0], ["N", 3.01, 0.0, 0.01], ["Al", 2.53, 1.58, 0.93], ["Al", 2.53, -1.58, 0.93], ["Al", 2.54, 0.0, -1.83], ["Al", -0.06, -1.61, -2.74], ["Al", -2.58, -1.61, 0.94], ["Al", -0.06, 1.61, -2.74], ["Al", -0.06, -3.18, -0.01], ["Al", -0.06, 3.18, -0.01], ["Al", -2.58, 1.61, 0.94], ["Al", -2.59, 0.0, -1.86], ["Al", -0.06, -1.58, 2.77]], "+1": [["N", 0.47, -1.69, 0.9], ["N", 0.47, 1.7, 0.89], ["N", 0.5, 0.01, -1.97], ["N", -2.08, 0.0, -0.03], ["N", 2.87, 0.0, -0.05], ["Al", 2.4, -1.59, 0.88], ["Al", 2.39, 1.6, 0.88], ["Al", 2.41, 0.0, -1.9], ["Al", -0.17, -1.58, 2.69], ["Al", -0.17, 1.59, 2.69], ["Al", -0.17, -3.18, -0.07], ["Al", -0.17, 3.19, -0.07], ["Al", -0.17, -1.56, -2.79], ["Al", -0.17, 1.58, -2.79], ["Al", -2.67, -1.57, 0.87], ["Al", -2.67, 1.57, 0.87]], "0": [["N", 0.34, 1.74, 1.02], ["N", 0.34, -1.74, 1.02], ["N", 0.36, 0.0, -2.02], ["N", -2.21, 0.0, 0.01], ["N", 2.72, 0.0, 0.01], ["Al", 2.22, -1.6, 0.94], ["Al", 2.22, 1.6, 0.94], ["Al", 2.24, 0.0, -1.86], ["Al", -0.32, -1.58, -2.74], ["Al", -0.32, 1.57, -2.74], ["Al", -0.32, 3.16, 0.01], ["Al", -0.32, -3.16, 0.01], ["Al", -0.32, 1.59, 2.75], ["Al", -0.32, -1.59, 2.75], ["Al", -2.78, -1.54, 0.9], ["Al", -2.78, 1.54, 0.9]], "-1": [["N", 0.83, 0.0, -1.77], ["N", -2.12, 0.0, 0.37], ["N", 0.63, 1.63, 1.3], ["N", 0.63, -1.63, 1.3], ["Al", -0.06, -1.58, -2.38], ["Al", -0.06, 1.58, -2.38], ["Al", -2.48, 0.0, -1.48], ["Al", -0.04, -3.05, 0.28], ["Al", -0.04, 3.05, 0.28], ["Al", 2.66, 0.0, -1.55], ["N", 3.09, 0.0, 0.3], ["Al", 2.5, -1.56, 1.23], ["Al", 2.5, 1.56, 1.23], ["Al", -2.55, -1.57, 1.23], ["Al", -2.54, 1.57, 1.23], ["Al", -0.02, 1.56, 3.02]]}}}, "notes": {"on all the methods": ["Charges from +2 to −4 were calculated, in a supercell of 64 atoms whose images lie 9.6 Å apart. There, at one mean-value k-point, away from Γ, VASP relaxed 91 defect structures with PBEsol, and then, with r²SCAN, the best at each charge that the defect held. A relaxation stops, often at its first step in the second functional, once it is predicted to gain under 4 meV more in the first or 8 meV in the second (16 after its first step), and that gain is counted. One that runs out of steps may have up to 50 meV left. The size correction (after Kumagai and Oba) uses a static permittivity of 8.0 to 9.3 by axis. Of the structures in PBEsol, 44 began from random distortions, at charges of +2, +1, 0, −1 and −2. Where PBEsol left other forms near the best there, the lowest few were relaxed in r²SCAN too. Last, six in PBEsol began from the best structure of a nearby charge. That stage found no clearly lower state that is counted. Since the first supercell's size can decide between close structures, two more of them, at charges of 0 and −1, were relaxed in r²SCAN in a larger one too. No clearly lower state came of that.", "Only the nearest neighbours are listed, so longer bonds may be left out.", "Every value leaves out spin–orbit coupling, which in r²SCAN hardly changes the host's gap. It is strong in the 5d shell of Ta, so any level or spin that involves that shell is less sure.", "The host was relaxed with its symmetry kept. On a coarser k-mesh that both codes took, VASP's gap with the supercell's PAW files differs from our DFT code's in HSE06 by −0.008 eV (−0.2%), and in DD-RSH-CAM by −0.045 eV (−0.7%). The conduction-band bottom is set by our DFT code's gap, so depths below it from VASP's cells would change by as much against VASP's own.", "DD-RSH-CAM's share of exact exchange comes from the electronic permittivity in r²SCAN, and wasn't made self-consistent. Fitted to the screening in the random-phase approximation on r²SCAN's bands, its inverse range is 1.44 Å⁻¹.", "The search can still miss a lower structure. In 91 settled defects of a random sample, twelve further random starting structures at each charge that they held lowered the least energy at some Fermi level by over 0.1 eV in 11, in r²SCAN's first supercell. The median of those falls was 0.4 eV (17% of the gap), and the largest 1.9 eV. Counting unstable charges too, 27 of 424 states fell by over 0.1 eV. This record's values include no such further random structures.", "To scale any error here, 0.1 eV is 1.9% of this crystal's gap in HSE06. The tests and other runs of ours that the methods' notes cite mostly used earlier builds of the programs."], "on r²SCAN": ["Aligned by the mean electrostatic potential, HSE06's valence-band top lies 0.63 eV below r²SCAN's, and its conduction-band bottom 0.11 eV above r²SCAN's, whose gap is 4.48 eV with the supercell's settings. Unless it is said below, a deep level stays put while those edges move, so its depth changes by that edge's shift.", "With r²SCAN, VASP also relaxed the states that are stable or nearly so in a larger supercell, of 128 atoms whose images lie 11.8 Å apart, and corrected them likewise. That changed their energies by 0.00 eV at +2, +0.03 eV at +1, +0.04 eV at 0, +0.09 eV at −1 and +0.15 eV at −2. The results include those changes, while the structures and the relaxation that follows a capture are the first cell's. Any other charge takes the change of the nearest one that was repeated. Counting from the valence-band top, the first cell alone gave (+2/+1) at 3.37 eV; (+1/0) at 4.07 eV; (0/−1) at 5.04 eV.", "At a charge of +2, it has 4 N at 1.96 Å, where Ga had 4 N at 1.94 Å. At a charge of +1, with one unpaired electron and 88% of the atoms' spin on one Ta, it has 4 N at 1.97 to 2.08 Å, where Ga had 4 N at 1.94 Å. At a charge of 0, with two unpaired electrons and 88% of the atoms' spin on one Ta, it has 4 N at 2.04 to 2.21 Å, where Ga had 4 N at 1.94 Å, and lies 0.3 Å off the site. At a charge of −1, with three unpaired electrons and 72% of the atoms' spin on one Ta, it has 4 N at 1.95 to 2.18 Å, where Ga had 4 N at 1.94 Å, and lies 0.3 Å off the site.", "These energies put the crystal 2 meV per atom above its competing phases of other formulas, which is within the functional's error, so it is taken as level with them, which narrows the chemical potentials' range or fixes them.", "At a charge of +1 the defect can capture a hole from the valence-band top, which frees 3.40 eV. The atoms then move, by 1.8 amu^½ Å in mass-weighted distance, and give 0.77 eV to phonons, so the emission peaks at 2.63 eV. Of that relaxation, 0.22 eV is the correction for the cell's size, mostly for the ions' polarisation beyond it. The motion and its forces are only those within the cell. By the forces that set off that motion, the phonons' mean energy is 86 meV, and so the Huang–Rhys factor is 9.0. That makes the band 0.61 eV wide at half its height in the cold, and 0.63 eV at 300 K. The two states' parabolas cross 2.2 eV up, which is the classical barrier to capture without light. Any error in HSE06's gap passes into these energies. Stiff modes rule the phonons' mean energy, so the Huang–Rhys factor is a lower bound. This isn't the light of a transition within Ta's own d or f shells, which wasn't calculated. In our tests of an earlier version of this method in GaN, emission peaks were 0.15 to 0.9 eV too low, or 4 to 26% of its gap.", "Where Ta has a partly filled d or f shell, its levels are less sure, since r²SCAN misplaces such a shell.", "With the Fermi level at the valence-band top, the formation energy is 27.02 eV at a charge of −4. By these runs that charge is never stable, and in a larger cell the defect may not keep it.", "N₂ is taken as no richer than at 1000 K and 1 bar, and all else is at 0 K. With the Fermi level less than 1.68 eV above the valence-band top its energy is below zero, so it would form until it had pushed the Fermi level back.", "The size correction reaches 2.0 eV in the first supercell, so the energy at a charge of −3 is less sure. HSE06 often makes so wide a gap too narrow, by a few tenths of an eV or, in the widest, by over 2 eV, so levels may lie further from one edge or both than is given, and one just inside the true gap may be missed. The edges' error also passes into the formation energies of charged states, and of those with a shallow or localised carrier.", "The chemical potentials rest on energies at 0 K in r²SCAN, by our DFT code, of the elements, the host and any competing phases, each relaxed within its symmetry and searched for lower magnetic states in small cells. Those phases were picked from lists of known and predicted crystals by earlier calculations and learned potentials' estimates, so one may have been missed. Unmeasured cells that seem to be only the host with a little of the guest weren't counted.", "The formation energy depends only on the difference between the two chemical potentials, and other pairs may give the same."], "on HSE06": ["Our DFT code then relaxed the perfect cell and eight of the defect's structures in HSE06, on the same lattice. The perfect cell's atoms moved by up to 0.01 Å, which gained 0.01 eV, and the defect's structures were given the same moves beforehand. The valence-band top and the gap of 5.23 eV are HSE06's by our DFT code for the crystal's own cell, whose atoms were relaxed likewise, but on a k-mesh and with its symmetry kept. That hardly changed the gap.", "At each structure's end our DFT code searched for a lower electronic state, with the net spin free. The atoms were held in that search, so it can miss a state that is lower only once they have moved. For the states that count it found none more than 0.03 eV lower.", "With r²SCAN, VASP also relaxed the states that are stable or nearly so in a larger supercell, of 128 atoms whose images lie 11.8 Å apart, and corrected them likewise. That changed their energies by 0.00 eV at +2, +0.03 eV at +1, +0.04 eV at 0, +0.09 eV at −1 and +0.15 eV at −2. HSE06 wasn't run in that cell, and its energies at those charges are given the same changes. Any other charge takes the change of the nearest one that was repeated.", "As the Fermi level rises through the gap, the defect's charge goes from +2 to +1, then 0, then −1. (+2/+1) lies 3.29 eV above the valence-band top and 1.94 eV below the conduction-band bottom. (+1/0) lies 3.99 eV above the valence-band top and 1.24 eV below the conduction-band bottom. (0/−1) lies 5.10 eV above the valence-band top and 0.13 eV below the conduction-band bottom.", "Counting from the valence-band top, the study from r²SCAN's energies, in the same gap, has (+2/+1) at 3.40 eV; (+1/0) at 4.08 eV; (0/−1) at 5.09 eV.", "At a charge of +2, it has 4 N at 1.94 Å, where Ga had 4 N at 1.93 Å. At a charge of +1, with one unpaired electron and 66% of the atoms' spin on one Ta, it has 4 N at 1.96 to 2.07 Å, where Ga had 4 N at 1.93 Å. At a charge of 0, with two unpaired electrons and 64% of the atoms' spin on one Ta, it has 4 N at 2.04 to 2.22 Å, where Ga had 4 N at 1.93 Å, and lies 0.3 Å off the site. At a charge of −1, with three unpaired electrons and 52% of the atoms' spin on one Ta, it has 4 N at 1.94 to 2.17 Å, where Ga had 4 N at 1.93 Å, and lies 0.3 Å off the site.", "The defect's own relaxation in HSE06 gained 0.02 eV at +2, 0.01 eV at +1, 0.01 eV at 0, 0.01 eV at −1, 0.01 eV at −2, 0.01 eV at −3 and 0.01 eV at −4.", "At a charge of +1 the defect can capture a hole from the valence-band top, which frees 3.29 eV. The atoms then move, by 1.8 amu^½ Å in mass-weighted distance, and give 0.79 eV to phonons, so the emission peaks at 2.50 eV. Of that relaxation, 0.23 eV is the correction for the cell's size, mostly for the ions' polarisation beyond it. The motion and its forces are only those within the cell. By the forces that set off that motion, the phonons' mean energy is 87 meV, and so the Huang–Rhys factor is 9.1. That makes the band 0.62 eV wide at half its height in the cold, and 0.64 eV at 300 K. The two states' parabolas cross 2.0 eV up, which is the classical barrier to capture without light. Any error in HSE06's gap passes into these energies. Stiff modes rule the phonons' mean energy, so the Huang–Rhys factor is a lower bound. This isn't the light of a transition within Ta's own d or f shells, which wasn't calculated. This hybrid's light, as it's calculated here, wasn't checked against measurement.", "Where Ta has a partly filled d or f shell, its levels are less sure, since its starting structures and spins come from semilocal functionals, and a hybrid too can misplace such a shell.", "HSE06 often makes so wide a gap too narrow, by a few tenths of an eV or, in the widest, by over 2 eV, so levels may lie further from one edge or both than is given, and one just inside the true gap may be missed."], "on DD-RSH-CAM": ["Our DFT code then relaxed the perfect cell and ten of the defect's structures in DD-RSH-CAM, on the same lattice. The perfect cell's atoms moved by up to 0.01 Å, which gained 0.00 eV, and the defect's structures were given the same moves beforehand. The valence-band top and the gap of 5.99 eV are DD-RSH-CAM's by our DFT code for the crystal's own cell, whose atoms were relaxed likewise, but on a k-mesh and with its symmetry kept. That hardly changed the gap. DD-RSH-CAM's share of exact exchange falls from 100% at short range to 23% at long range, which is the inverse of the crystal's electronic permittivity, and is half way between at 0.3 Å.", "At each structure's end our DFT code searched for a lower electronic state, with the net spin free. The atoms were held in that search, so it can miss a state that is lower only once they have moved. For the states that count it found none more than 0.03 eV lower.", "With r²SCAN, VASP also relaxed the states that are stable or nearly so in a larger supercell, of 128 atoms whose images lie 11.8 Å apart, and corrected them likewise. That changed their energies by 0.00 eV at +2, +0.03 eV at +1, +0.04 eV at 0, +0.09 eV at −1 and +0.15 eV at −2. DD-RSH-CAM wasn't run in that cell, and its energies at those charges are given the same changes. Any other charge takes the change of the nearest one that was repeated.", "As the Fermi level rises through the gap, the defect's charge goes from +2 to +1, then 0, then −1. (+2/+1) lies 3.81 eV above the valence-band top and 2.17 eV below the conduction-band bottom. (+1/0) lies 4.53 eV above the valence-band top and 1.45 eV below the conduction-band bottom. (0/−1) lies 5.71 eV above the valence-band top and 0.28 eV below the conduction-band bottom.", "Counting from the valence-band top, the study from r²SCAN's energies, in HSE06's gap of 5.2 eV, has (+2/+1) at 3.40 eV; (+1/0) at 4.08 eV; (0/−1) at 5.09 eV. That puts (+2/+1) 1.83 eV, (+1/0) 1.15 eV and (0/−1) 0.14 eV below HSE06's conduction-band bottom.", "At a charge of +2, it has 4 N at 1.93 Å, where Ga had 4 N at 1.94 Å. At a charge of +1, with one unpaired electron and 68% of the atoms' spin on one Ta, it has 4 N at 1.96 to 2.07 Å, where Ga had 4 N at 1.94 Å. At a charge of 0, with two unpaired electrons and 66% of the atoms' spin on one Ta, it has 4 N at 2.04 to 2.22 Å, where Ga had 4 N at 1.94 Å, and lies 0.3 Å off the site. At a charge of −1, with three unpaired electrons and 53% of the atoms' spin on one Ta, it has 4 N at 1.94 to 2.18 Å, where Ga had 4 N at 1.94 Å, and lies 0.3 Å off the site.", "The defect's own relaxation in DD-RSH-CAM gained 0.03 eV at +2, 0.01 eV at +1, 0.01 eV at 0, 0.02 eV at −1, 0.01 eV at −2, 0.02 eV at −3 and 0.02 eV at −4.", "At a charge of +1 the defect can capture a hole from the valence-band top, which frees 3.81 eV. The atoms then move, by 1.7 amu^½ Å in mass-weighted distance, and give 0.82 eV to phonons, so the emission peaks at 3.00 eV. Of that relaxation, 0.23 eV is the correction for the cell's size, mostly for the ions' polarisation beyond it. The motion and its forces are only those within the cell. By the forces that set off that motion, the phonons' mean energy is 88 meV, and so the Huang–Rhys factor is 9.3. That makes the band 0.63 eV wide at half its height in the cold, and 0.65 eV at 300 K. The two states' parabolas cross 2.8 eV up, which is the classical barrier to capture without light. Any error in DD-RSH-CAM's gap passes into these energies. Stiff modes rule the phonons' mean energy, so the Huang–Rhys factor is a lower bound. This isn't the light of a transition within Ta's own d or f shells, which wasn't calculated. This hybrid's light, as it's calculated here, wasn't checked against measurement.", "Where Ta has a partly filled d or f shell, its levels are less sure, since its starting structures and spins come from semilocal functionals, and a hybrid too can misplace such a shell."]}, "run_times": ["HSE06 single point, with a search for lower states, in our DFT code, 2 runs (64 atoms): 60 to 99 s each on 8 vCPUs (AMD EPYC).", "HSE06 relaxation, with a search for lower states, in our DFT code, 9 runs (64 atoms): 53 to 637 s each on 8 vCPUs (AMD EPYC, Intel Xeon).", "HSE06 band edges of the host in our DFT code (16 atoms): 16 s on 16 vCPUs (AMD EPYC).", "HSE06 relaxation of the host's own cell in our DFT code (16 atoms): 155 s on 8 vCPUs (Intel Xeon).", "HSE06 band edges of the host in our DFT code (16 atoms): 84 s on 8 vCPUs (Intel Xeon).", "DD-RSH-CAM single point, with a search for lower states, in our DFT code, 2 runs (64 atoms): 124 to 174 s each on 8 vCPUs (AMD EPYC, Intel Xeon).", "DD-RSH-CAM relaxation, with a search for lower states, in our DFT code, 11 runs (64 atoms): 70 to 1,529 s each on 8 vCPUs (AMD EPYC, Intel Xeon).", "DD-RSH-CAM band edges of the host in our DFT code (16 atoms): 28 s on 16 vCPUs (AMD EPYC).", "DD-RSH-CAM relaxation of the host's own cell in our DFT code (16 atoms): 94 s on 8 vCPUs (AMD EPYC).", "DD-RSH-CAM band edges of the host in our DFT code (16 atoms): 79 s on 8 vCPUs (AMD EPYC).", "HSE06 single point of a reference in our DFT code, 2 runs (1 to 4 atoms): 34 to 38 s each on 8 vCPUs (AMD EPYC).", "r²SCAN single point, with a search for lower states, in our DFT code, 5 runs (64 atoms): 20 to 310 s each on 8 vCPUs (AMD EPYC, Intel Xeon).", "r²SCAN single point of a reference in our DFT code, 2 runs (1 to 4 atoms): 4 to 5 s each on 8 vCPUs (AMD EPYC).", "G₀W₀ of the host in our DFT code (16 atoms): 24 s on 16 vCPUs (AMD EPYC).", "G₀W₀ of a doped supercell in our DFT code (64 atoms): 93 s on 16 vCPUs (Intel Xeon)."]}